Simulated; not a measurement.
{"formula": "Pd6PtAg5", "space_group": "Immm", "property": "optical response and colour of a metal", "method": {"name": "r²SCAN", "program": "dft", "known_error": "In our tests on 21 metals, its reflectance near 633 nm missed the measured one by 4 percentage points in the median, but by 19 to 28 in copper, TiN and AuAl₂, and in an earlier test by 38 in VN."}, "notes": ["The spectrum is that of independent particles, without local fields or spin–orbit coupling. The free electrons' damping isn't calculated, but taken as 0.1 eV. The transitions between bands are smeared by 0.1 eV, and their lifetimes, which would smooth peaks and dips, are left out.", "A reflectance is a flat surface's at normal incidence, and the colour is that of its mirror reflection in daylight. They and ε are means over polarisations. The film is free-standing and has that mean ε, and the sunlight is AM1.5G. The sphere is far smaller than the wavelength, and a value for a range is a mean over photon energy.", "r²SCAN puts the filled d bands of Ag too high, so any transitions from them begin too low, in a true metal by some tenths of an eV.", "The lowest plasmon is taken as the first energy at which ε₁ rises through zero with an ε₂ under 2, or under 5 if that zero is sharp."], "values": {"unscreened_plasma_energy_of_free_electrons_eV": 4.26, "least_unscreened_plasma_energy_over_polarisations_eV": 3.87, "polarisation_of_plasmon_and_onset": "along a", "lowest_plasmon_eV": null, "interband_onset_eV": null, "reflectance_percent": {"450 nm": 54, "550 nm": 60, "633 nm": 63, "650 nm": 64}, "permittivity_at_633_nm": {"ε1": -9.0, "ε2": 16}, "interband_ε2": {"0.5 eV": 105, "0.75 eV": 49, "1 eV": 35, "1.25 eV": 28, "1.5 eV": 22, "2 eV": 16, "3 eV": 9.9, "5 eV": 4.7}, "plasmonic_quality_−ε1/ε2_at_633_nm": 0.56, "colour_CIELAB": {"L*": 82, "a*": 0, "b*": 6, "C*": 6}, "sunlight_absorbed_by_an_opaque_piece_percent": 33, "daylight_through_a_10_nm_film_percent": 29, "width_of_hyperbolic_range_eV": 0.0, "absorption_of_a_small_sphere_in_water_um2_per_um3": {"400 to 700 nm": 21, "700 to 1350 nm": 4.5}, "mean_interband_ε2_from_800_to_2500_nm": 41}, "structure": {"cell": {"a": 3.97, "b": 7.98, "c": 11.992}, "sites": [["Pd", "4g", 0, 0.2416, 0], ["Pd", "8l", 0, 0.2529, 0.3343], ["Pt", "2b", 0, 0.5, 0.5], ["Ag", "2c", 0.5, 0.5, 0], ["Ag", "4i", 0, 0, 0.1688], ["Ag", "4j", 0.5, 0, 0.3358]], "relaxed_in": "r²SCAN", "starting_structure": "a calculated one from the Alexandria database"}, "ground_state": {"method": "r²SCAN", "program": "dft", "energy_above_hull_meV_per_atom": 28, "magnetic_order": "none"}, "notes_on_the_results": {"notes": ["The free electrons' plasma energy is 4.26 eV (4.6 along a, 3.9 along b and 4.3 along c). The plasmon is given for light polarised along a, where the crystal conducts best. That polarisation's ε₁ first rises through zero at 7.03 eV, but with an ε₂ of 2.4 that is too damped to count as a plasmon. With such a loss a zero counts only if its width is under a fifth of its energy, and this one's width is 4.77 eV. That polarisation has no plasmon up to 24 eV.", "For light polarised along a, the ε₂ of the transitions between bands is already over 1 at 0.3 eV, the lowest energy that is looked at, so no onset is given.", "At 633 nm, depending on the polarisation, it reflects 64% along a, 64% along b and 62% along c, a contrast of 2 points.", "The absorption of a small sphere of it in water has no strong, clear peak between 0.5 and 5 eV, but rises to 101 μm² per μm³ by 5 eV. The sphere's plasmon needs ε₁ near −3.5 and a small ε₂.", "From 7.03 eV to 7.08 eV, ε₁ is negative for one polarisation and positive for another. But to count as hyperbolic it has to be larger in size than ε₂ in both, and no such range is 0.05 eV wide. Within that stretch it comes nearest at 7.05 eV, where ε is 0.02 + 2.3i along a, −0.03 + 2.3i along b and 0.03 + 2.3i along c."]}, "run_times": {"this_property": ["r²SCAN single point with independent-particle optics (12 atoms, 324 k-points, 162-point k-mesh for the optics, 205 bands, k·p interpolation between the k-points): 5.6 min on 4 vCPUs (Intel Xeon)."]}}